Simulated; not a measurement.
{"material": "amorphous Hf₈₈Si₁₂ oxide", "nominal_atomic_percent": {"Hf": 29.33, "O": 66.67, "Si": 4.0}, "how_its_cells_were_made": "The learned potential PET-MAD-S 1.6 cooled 6 melts of about 99 atoms (starting temperature 4100 to 4500 K) at 91 to 99 K/ps, with its pressure corrected to DFT's, to 45% of their starting temperature, and then to 300 K in a few ps. VASP, in r²SCAN+rVV10 without spin, then relaxed each glass's atoms and volume at 0 K. Springs kept the hot anions from pairing. So fast a quench leaves more disorder than a real glass has, and the composition may really crystallise or unmix.", "cells": 6, "density": {"method": "The volume that VASP's r²SCAN+rVV10 gave after the learned potential's quench.", "known_error": "It was 4% from the measured density (root mean square) in 45 oxide glasses and dense films.", "g_per_cm3": 8.72}, "thermal_conductivity": {"method": "Calculated by the harmonic theory of Allen and Feldman, in r²SCAN+rVV10 without spin, by our plane-wave PAW DFT code. That relaxed each cell's atoms again at its volume, to 0.003 eV/Å, and found its force constants by perturbation theory, at 500 eV and Γ. They were interpolated to 4×4×4 wavevectors, with the long-ranged forces of the Born charges. A mode's diffusivity sums its couplings to the others by the heat flux, and we gave that sum's delta function a Gaussian's standard deviation of 1.1 to 1.2 meV, which is four spacings of the lower half of the modes. The modes have Bose–Einstein statistics, and the structure is frozen at every temperature. Anharmonicity, the long free paths of sound waves, any electrons' heat and a film's interfaces are left out.", "known_error": "It usually reads low, and it failed its check on films. For about 55 bulk oxide glasses at room temperature, it gave a median 0.8 of the measured value, and 0.65 to 1.1 for eight in ten. About a quarter of those were measured as diffusivities, which we multiplied by our own heat capacities. For 19 oxide and nitride films the median was 0.8 too, but that range was 0.5 to 1.6, and it predicted the changes between one laboratory's films no better than assuming none. In–Zn and In–Ga–Zn oxides read 0.45 to 0.75, and no oxide of Hf or Zr could be checked. Other temperatures are nearly unchecked, and the cold values can be much lower still, as Si₃N₄'s was at 100 K.", "numerical_tests": "In tests on three to fourteen oxide cells each, other k-points, a higher cutoff or HSE06 moved the value at 300 K by under 2%. Twice the atoms moved Al₂O₃'s by 2%, and SiO₂'s by −1 ± 8%. VASP's force constants, with our own sum, agreed within 3% in two cells.", "cautions": ["Some of these results are doubtful; see the notes after them."], "at_300_k_w_per_m_k": 0.803, "its_standard_error_over_the_cells": 0.02, "by_cell_at_300_k_w_per_m_k": {"1": 0.777, "2": 0.766, "3": 0.758, "4": 0.804, "5": 0.845, "6": 0.871}, "thermal_diffusivity_at_300_k_mm2_per_s": 0.322, "by_temperature_w_per_m_k": {"100 K": 0.392, "150 K": 0.541, "200 K": 0.657, "250 K": 0.742, "300 K": 0.803, "400 K": 0.882, "500 K": 0.926, "600 K": 0.953}, "notes_on_the_results": {"cautions": ["In cell 5, the Bragg reflections are near or over our limit for a glass, so there may be some crystalline order.", "In cell 3, some interpolated modes away from Γ are imaginary, and are left out."]}}, "minimum_thermal_conductivity": {"method": "Cahill and Pohl's formula, for comparison, with the speeds of sound from Voigt's averages of VASP's r²SCAN+rVV10 elastic constants. For those a learned potential proposed how the ions follow a strain.", "known_error": "For about 75 oxides and nitrides, the value at 300 K was a median 1.0 times the measured one, and 0.7 to 1.6 for eight in ten. Such cells' Young's moduli average about a fifth under the measured ones, so the speeds are probably a tenth low.", "longitudinal_and_transverse_speeds_km_per_s": [4.8, 2.49], "at_300_k_w_per_m_k": 0.92, "at_high_temperature_w_per_m_k": 1.0}, "thermodynamics": {"method": "Our harmonic sums over the same r²SCAN+rVV10 modes of our DFT code, at constant volume.", "known_error": "They weren't checked against measurements. They leave out anharmonicity, expansion, the glass transition and the configurational entropy.", "heat_capacity_j_per_g_k": {"100 K": 0.119, "150 K": 0.178, "200 K": 0.224, "250 K": 0.26, "300 K": 0.286, "400 K": 0.322, "500 K": 0.342, "600 K": 0.355}, "vibrational_entropy_at_300_k_j_per_k_and_mole_of_atoms": 19.5, "zero_point_energy_mev_per_atom": 72.1}, "vibrations": {"method": "Our sums over the same harmonic r²SCAN+rVV10 modes and Allen–Feldman diffusivities of our DFT code, with the cells pooled. A participation ratio is 1 where all atoms share a mode's energy equally.", "known_error": "They weren't checked against measurements. In four cells of various glasses, VASP's wavenumbers agreed within about 5 cm⁻¹ (root mean square). So small a cell describes the lowest band poorly, and overstates a localised mode's participation ratio.", "columns": ["per cent of the modes", "their mean diffusivity in mm²/s", "per cent of the conductivity at 300 K", "their mean participation ratio at Γ", "per cent of the infrared intensity at Γ, by the Born charges of every cell"], "by_wavenumber_per_cm": {"0 to 100": [9.4, 0.523, 20.6, 0.22, 0.8], "100 to 200": [18.6, 0.351, 26.4, 0.29, 3.9], "200 to 300": [14.6, 0.252, 13.8, 0.36, 16.2], "300 to 400": [13.0, 0.286, 12.5, 0.33, 22.5], "400 to 500": [13.4, 0.297, 11.6, 0.32, 20.8], "500 to 600": [11.7, 0.279, 8.0, 0.29, 14.3], "600 to 700": [7.3, 0.301, 4.4, 0.27, 6.7], "700 to 800": [5.4, 0.23, 2.0, 0.19, 3.9], "800 to 900": [3.3, 0.101, 0.4, 0.08, 4.4], "900 to 1000": [2.3, 0.095, 0.2, 0.06, 4.3], "1000 to 1100": [0.9, 0.088, 0.1, 0.04, 1.9], "1100 to 1200": [0.1, 0.013, 0.0, 0.02, 0.3]}}, "dielectric_response": {"method": "Perturbation theory in r²SCAN+rVV10 by our DFT code, on a shifted 2×2×2 mesh, with the ions' part from the harmonic modes at Γ. One soft mode can dominate that part in a cell, so these are medians over every cell.", "known_error": "These weren't themselves checked against measurements. In 356 oxide cells both constants were a median 2% above those of a method in VASP, whose static constant erred by about 25% against measured oxides. That one was 1.6 to 1.8 times too high for five of nine films with much La or Zr, and only 0.4 to 0.6 of the four highest measured constants, those of Nb₂O₅, SrTa₂O₆, LaLuO₃ and a bismuth borate.", "electronic_dielectric_constant": 4.15, "static_dielectric_constant": 17.7, "mean_born_charges_e": {"Hf": 4.99, "O": -2.4, "Si": 3.55}}, "run_times": ["r²SCAN+rVV10 relaxation, perturbation theory with a field and Allen–Feldman sums in our DFT code, 6 runs (99 atoms): 639 to 909 s each on 16 vCPUs (AMD EPYC)."]}